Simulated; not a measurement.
{"formula": "CaTe2O5", "space_group": "Pbcn", "property": "band gap", "method": {"name": "HSE06, without phonons or spin–orbit coupling, but for the values that name the coupling", "program": "dft", "known_error": "In our tests on 150 semiconductors to which it gave 1 to 4 eV, HSE06 missed the measured gap by 0.3 eV on average, and was up to about 1 eV too narrow in ionic ones."}, "notes": ["The change that spin–orbit coupling makes to the gap is from HSE06 made self-consistent with it."], "values": {"band_gap_eV": 3.9, "gap_type": "direct", "valence_top_at": "Γ", "conduction_bottom_at": "Γ", "least_direct_gap_eV": 3.9, "band_gap_with_spin_orbit_eV": 3.86, "least_direct_gap_with_spin_orbit_eV": 3.86}, "structure": {"cell": {"a": 7.443, "b": 11.475, "c": 6.545}, "sites": [["Ca", "4c", 0, 0.057, 0.25], ["Te", "8d", 0.1276, 0.3415, 0.0295], ["O", "4c", 0, 0.4262, 0.25], ["O", "8d", 0.1654, 0.0699, 0.5503], ["O", "8d", 0.1962, 0.2145, 0.1856]], "relaxed_in": "r²SCAN", "starting_structure": "a calculated one from the Alexandria database"}, "ground_state": {"method": "r²SCAN", "program": "dft", "energy_above_hull_meV_per_atom": 28, "band_gap_eV": 3.19, "band_gap_with_spin_orbit_eV": 3.16, "magnetic_order": "none"}, "notes_on_the_results": {"notes": ["The remaining notes are on the crystal's structure and ground state.", "The crystal lies 28 meV per atom above another structure of this formula, a measured one (COD 2016767) in space group P2_1/c."]}, "run_times": {"this_property": ["HSE06 single point with band energies (32 atoms, 12 k-points, bands at 3 k-points): 21 s on 16 vCPUs (AMD EPYC).", "HSE06 single point (32 atoms, 8 k-points): 25 s on 16 vCPUs (Intel Xeon).", "HSE06+SOC single point (32 atoms, 8 k-points): 2.6 min on 32 vCPUs (Intel Xeon).", "Together these used 95 vCPU-minutes."]}}